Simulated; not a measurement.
{"formula": "Cs2CePr2Se6", "space_group": "C2/m", "property": "effective masses", "method": {"name": "r²SCAN+rVV10 without spin–orbit coupling or phonons, as the bare bands' conductivity masses, averaged over each edge's carriers at 300 K", "program": "Our DFT code and BoltzTraP2 26.3.1"}, "notes": ["A carrier's mass is the harmonic mean over directions.", "The distance to the next band is the least at one k-point, among the states within 0.1 eV of the edge.", "A density-of-states mass gives the effective density of states at 300 K, and can lie under the conductivity mass where a band isn't parabolic.", "Real 4f levels, which are left out, can lie within the gap, and then take the place of a band edge.", "Values are capped at 50 mₑ. A heavier mass is only rough, and the interpolation's noise can make it far too light.", "Coordinates of k are in the reciprocal axes of the conventional cell.", "The remaining notes are on the crystal's structure and ground state.", "Pr is calculated as trivalent, with its 4f electrons held in the core, so their moment and levels are left out. Its PAW file is pslibrary's, regenerated with an added f projector that was set by agreement with VASP.", "r²SCAN leaves the 4f electron of trivalent Ce at the Fermi level, which can make an insulator a metal. A partly filled 4f shell has several states in r²SCAN, and a calculation can end in one that is up to 0.1 eV per atom above the lowest.", "The gap in r²SCAN+rVV10 is typically 20 to 30% too narrow, by our tests."], "caution": "Some of these results are doubtful; see the notes after them.", "structure": {"cell": {"a": 7.457, "b": 12.868, "c": 8.83, "beta": 106.73}, "sites": [["Cs", "4g", 0, 0.1702, 0], ["Ce", "2c", 0, 0, 0.5], ["Pr", "4h", 0, 0.3336, 0.5], ["Se", "4i", 0.2561, 0, 0.3127], ["Se", "8j", 0.2248, 0.1608, 0.6878]], "relaxed_in": "r²SCAN+rVV10", "starting_structure": "a calculated one from the Alexandria database"}, "values": {"electron_mass_mₑ": "over 50", "electron_masses_by_direction_mₑ": {"along a": "over 50", "along b": "over 50", "normal to the ab plane": "over 50"}, "electron_density_of_states_mass_mₑ": 31, "effective_density_of_conduction_states_at_300_K_per_cm3": 4.3e+21, "conduction_bottom_at": "zone-boundary point k = (0.5, 0.5, −0.5)", "distance_to_the_next_conduction_band_eV": 0.15, "hole_mass_mₑ": 1.7, "hole_masses_by_direction_mₑ": {"at 10° from a": 1.1, "along b": 1.6, "at 10° from the normal to the ab plane": 5.1}, "hole_density_of_states_mass_mₑ": 4.1, "effective_density_of_valence_states_at_300_K_per_cm3": 2.1e+20, "valence_top_at": "zone-boundary point k = (0, 1, 0)", "distance_to_the_next_valence_band_eV": 0.0}, "ground_state": {"method": "r²SCAN+rVV10", "program": "our DFT code", "energy_above_hull_meV_per_atom": 38, "magnetic_order_without_the_4f_moments_of_Pr": "none"}, "notes_on_the_results": {"notes": ["The conduction band comes within 0.02 eV of its bottom at the zone-boundary point k = (0, 1, 0) too.", "Electrons, whose edge lies at the zone-boundary point k = (0.5, 0.5, −0.5): 1400 mₑ along a, 1500 along b and 65000 normal to the ab plane, with a harmonic mean of 2200. Their band comes within 0.02 eV of that edge at the zone-boundary point k = (0, 1, 0), where the gap counts as direct. Their density-of-states mass, with all bands and valleys, is 31.0 mₑ. At the edge's own wavevector, the next band lies 0.16 eV higher. Among the states within 0.1 eV of the edge, that vertical distance falls to about 0.15 eV.", "The gap of these bands, 1.19 eV, is well under HSE06's, 2.14, so their edges may be other states than the real ones, or have other shapes.", "The conduction band may be cerium's 4f, which r²SCAN misplaces.", "The remaining notes are on the crystal's structure and ground state.", "Its Ce comes out tetravalent, with no moment, which is doubtful in a compound without N, O, F or Cl: in our tests Ce was trivalent in all 30 such compounds that had a gap and a measured structure, though most of their formulas ask for that. So the real crystal, if it exists, may have moments on Ce, and then a narrower gap or none, whatever the method's usual error."], "on_the_method": {"known_error": "We have no test on bands as narrow as its electrons', whose masses depend strongly on the functional, and whose real carriers often hop as small polarons."}}, "run_times": {"this_property": ["Our DFT code, r²SCAN+rVV10 single point with band energies, 5 runs (11 atoms, 3×3×3 k-mesh): from 13 s (bands at 55 k-points) to 36 s (bands at 320 k-points) on 16 vCPUs (Intel Xeon), summing to 2.1 min.", "BoltzTraP2, band interpolation and Boltzmann transport (11 atoms, 13 bands, 568 irreducible k-points): 10 s on 4 vCPUs (AMD EPYC).", "Together these used 34 vCPU-minutes."]}}